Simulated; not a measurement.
{"formula": "W3Mo", "space_group": "Fm-3m", "property": "phonon-limited electrical resistivity", "method": {"name": "Harmonic phonons and their coupling to the electrons by linear response in PBEsol, with spin–orbit coupling, and then the Boltzmann equation, whose result our own script scales to the converged plasma energy", "program": "dft", "known_error": "In our tests on 16 heavy metals it gave 0.6 to 1.3 times the measured resistivities, and typically 0.85 times."}, "notes": ["W and Mo are ordered here on sites with like surroundings, over which a real sample may mix them at random. The resistivity is the ordered model's. Scattering by disorder is left out, and can far outweigh the phonons', so the disordered alloy's may be many times higher.", "The mesh of phonons stands for a supercell 13 Å wide. The electrons' smearing of 0.4 eV, with which the phonons were calculated, can hide a weak charge-density wave. For the sums over the Fermi surface, the phonons and their coupling were interpolated onto a much denser mesh.", "The wire is a square one along an edge of the cubic cell, whose walls scatter every electron diffusely. Wires in other directions may differ: in our two tests on cubic metals, they gave up to 7% more in NiAl, and about twice as much in ReO₃.", "In our tests on 19 superconductors, which were without spin–orbit coupling, λ in PBEsol missed the value inferred from experiment by a factor of 1.4 on average.", "It's in PBEsol since the DFT code's linear response in r²SCAN doesn't take spin–orbit coupling."], "caution": "Some of these results are doubtful; see the notes after them.", "values": {"resistivity_300K_microohm_cm": 6.6, "resistivity_rise_300K_percent_per_K": 0.37, "resistivity_77K_microohm_cm": 0.83, "resistivity_of_8nm_wire_along_best_of_three_axes_300K_microohm_cm": 18, "current_weighted_mean_free_path_300K_nm": 15, "drude_lifetime_300K_fs": 16, "electronic_thermal_conductivity_by_wiedemann_franz_300K_W_per_m_K": 110, "plasma_energy_eV": 6.8, "root_mean_square_fermi_speed_1e6_m_per_s": 0.82, "states_of_both_spins_at_fermi_level_per_eV_per_atom": 0.41, "electron_phonon_coupling_lambda": 0.28, "transport_electron_phonon_coupling": 0.27, "phonon_energy_below_which_half_of_the_transport_coupling_lies_meV": 21, "phonon_energy_below_which_half_of_the_resistivity_at_77K_lies_meV": 20}, "structure": {"cell": {"a": 6.329}, "sites": [["W", "4a", 0, 0, 0], ["W", "8c", 0.25, 0.25, 0.25], ["Mo", "4b", 0.5, 0.5, 0.5]], "relaxed_in": "r²SCAN", "starting_structure": "a calculated one from the Open Quantum Materials Database"}, "ground_state": {"method": "r²SCAN", "program": "dft", "energy_above_hull_meV_per_atom": 2, "magnetic_order": "none"}, "notes_on_the_results": {"notes": ["The values aren't for the structure given, but for the one to which it relaxes again in PBEsol without spin–orbit coupling, where its volume is 1.5% smaller.", "The density of states is averaged over much less than 0.1 eV, and a mean over that range differs from it.", "In μΩ cm, the resistivity is 1207 times the transport coupling, λ_tr, over the square of the plasma energy in eV, times 0.94 for how fully 300 K excites the phonons, and times 1.00 for the rest: the current favours the states that scatter least, and the bands change within kT of the Fermi level. The rise with temperature and the value at 77 K are by Ziman's formula, which at 77 K lay 10 to 80% above the full Boltzmann equation in our tests.", "The mean free path isn't scaled to the converged plasma energy, and its convergence with the mesh for the Fermi surface wasn't checked. With an eighth of the points on the mesh for the Fermi surface, the resistivity comes out 2% lower, and the wire's differs by under 1%. The full mesh's density of states is within 3% of the converged one. There were 2 runs, in which the phonons' mesh, the k-points and the Fermi surface's mesh stood for supercells of the following widths. At 13, 40 and 98 Å, the Fermi surface wasn't well resolved, and λ was 0.29. The run at 13, 40 and 134 Å gave this result. The phonons' own mesh wasn't refined. The phonons were calculated directly at none of the wavevectors that would double the primitive cell, so an instability there could be missed."]}, "run_times": {"this_property": ["PBEsol single point (4 atoms, 5×5×5 k-mesh): 4 s on 4 vCPUs (AMD EPYC).", "PBEsol relaxation, 2 runs (4 atoms): 6 s (9×9×9 k-mesh, 5 steps) and 8 s (15×15×15 k-mesh, 4 steps) on 4 vCPUs (AMD EPYC).", "PBEsol+SOC DFPT electron–phonon coupling with its ground state, Boltzmann resistivity and Eliashberg equations, 2 runs (4 atoms, 9×9×9 k-mesh, 3×3×3 q-mesh): 26 min (22×22×22 fine k- and q-mesh) and 31 min (30×30×30 fine k- and q-mesh) on 60 vCPUs (Intel Xeon).", "Together these used 57 vCPU-hours."]}}